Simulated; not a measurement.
{"formula": "AgNiF5", "space_group": "C2/c", "property": "Bader charges", "method": {"name": "r²SCAN+U (U = 2.4 eV on Ni), with Bader's analysis of the density", "program": "our DFT code", "known_error": "In our tests on over 100 crystals, our DFT code's and VASP's mean charges of an element differed by 0.01 e in the median, and by about 0.3 e at most, in perchlorates, where our DFT code's match a calculation with all the electrons."}, "notes": ["Sites are numbered by element in the order of the structure's list, and are given only where an element's atoms differ by 0.05 e or more.", "A Bader charge is not an oxidation state: in a salt it's usually smaller, and in an alloy it also counts how the atoms share the space.", "Our own script averages the atoms' charges, and gives any maximum of the density on a bond between two like atoms of a non-metal or metalloid to those atoms.", "The remaining notes are on the crystal's structure and ground state.", "A non-collinear magnetic order, of which none was calculated, may be lower.", "In our tests on five chlorides and bromides, the gap in r²SCAN with a U was up to 1.5 eV too narrow. We have tested no fluoride, whose gap may be several eV too narrow.", "r²SCAN+U can choose the wrong magnetic order, or give one to a crystal that really has none."], "values": {"mean_charges_e": {"Ag": 1.52, "Ni": 1.59, "F": -0.62}, "charges_of_unlike_sites_e": {"F1": -0.73, "F2": -0.59, "F3": -0.6}, "mean_basin_volumes_Å3": {"Ag": 14.7, "Ni": 8.3, "F": 13.8}}, "structure": {"cell": {"a": 7.083, "b": 7.5, "c": 7.498, "beta": 112.05}, "sites": [["Ag", "4a", 0, 0, 0], ["Ni", "4b", 0, 0.5, 0], ["F", "4e", 0, 0.4412, 0.25], ["F", "8f", 0.0374, 0.2483, 0.9493], ["F", "8f", 0.1996, 0.0503, 0.3827]], "relaxed_in": "r²SCAN+U (U = 2.4 eV on Ni)", "starting_structure": "a calculated one, made by putting other elements into a structure from the Materials Project or the Crystallography Open Database and relaxing it with the learned potential PET-OMat"}, "ground_state": {"method": "r²SCAN+U", "program": "our DFT code", "energy_above_hull_meV_per_atom": 19, "magnetic_order": "antiferromagnetic"}, "run_times": {"this_property": ["Our DFT code, r²SCAN+U single point with Bader charges (28 atoms, 120 k-points, spin-polarised): 49 s on 16 vCPUs (AMD EPYC)."]}}